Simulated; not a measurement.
{"formula": "As2S3", "space_group": "P2_1/c", "property": "point defect", "of": {"defect": "Sn on As's site", "site": ["As", "4e", 0.3762, 0.179, 0.0129]}, "method": {"name": "HSE06 supercell at one k-point, with the atoms held where r²SCAN+rVV10 left them after a search in PBEsol, and corrected for its size", "program": "VASP 6.6.1, with our DFT code for the band gap and the permittivities, and pydefect 0.10.1 for the correction", "known_error": "Twenty donors' levels were 0.13 eV from measured ones on average, but the eight deeper than 0.1 eV were 0.3 off and the worst 1.2."}, "notes": ["Only the nearest neighbours are listed, so longer bonds may be left out.", "The remaining notes are on the crystal's structure and ground state.", "The gap in r²SCAN+rVV10 is typically 20 to 30% too narrow, by our tests."], "caution": "Some of these results are doubtful; see the notes after them.", "structure": {"cell": {"a": 4.28, "b": 9.634, "c": 12.196, "beta": 110.07}, "sites": [["As", "4e", 0.0992, 0.3075, 0.2342], ["As", "4e", 0.3762, 0.179, 0.0129], ["S", "4e", 0.0569, 0.7061, 0.1224], ["S", "4e", 0.1672, 0.1028, 0.1517], ["S", "4e", 0.3865, 0.6222, 0.9007]], "relaxed_in": "r²SCAN+rVV10", "starting_structure": "a measured one from the Crystallography Open Database"}, "values": {"host_band_gap_eV": 2.72, "stable_charges": [1, 0, -1], "transition_levels": [{"charges": "+1/0", "above_valence_band_eV": 0.8, "below_conduction_band_eV": 1.92}, {"charges": "0/-1", "above_valence_band_eV": 1.06, "below_conduction_band_eV": 1.66}]}, "ground_state": {"method": "r²SCAN+rVV10", "program": "our DFT code", "energy_above_hull_meV_per_atom": 0, "magnetic_order": "none"}, "notes_on_the_results": {"notes": ["Charges from +1 to −1 were calculated, in a supercell of 60 atoms whose images lie 9.6 Å apart. There, at one mean-value k-point, away from Γ, VASP relaxed eight defect structures with PBEsol, and then, with r²SCAN+rVV10, the best at each charge that the defect held. A relaxation stops, often at its first step in the second functional, once it is predicted to gain under 4 meV more in the first or 8 meV in the second, and that gain is counted. One that runs out of steps may have up to 50 meV left. The size correction (after Kumagai and Oba) uses a static permittivity of 5.7 to 12.7 by axis. Of two sites it is on the one that is lowest at a charge of −1, by 0.09 eV in PBEsol. Its other charges were started only there, and on another site its levels may differ.", "VASP then ran HSE06 on four of the defect's structures and on the perfect cell, with the atoms held. Those are the states that were stable in r²SCAN or might become so, and the hybrid hasn't tested any other charge. The valence-band top is the perfect cell's highest level, moved by r²SCAN's step from its k-point to the true top, and the gap of 2.7 eV is HSE06's by our DFT code.", "As the Fermi level rises through the gap, the defect's charge goes from +1 to 0, then −1. (+1/0) lies 0.80 eV above the valence-band top and 1.92 eV below the conduction-band bottom. (0/−1) lies 1.06 eV above the valence-band top and 1.66 eV below the conduction-band bottom.", "Counting from the valence-band top, the study from r²SCAN+rVV10's energies, in the same gap, has (+1/0) at 0.67 eV; (0/−1) at 1.04 eV.", "At a charge of −1, it has 3 S at 2.53 to 2.62 Å, where As had 3 S at 2.25 to 2.30 Å, and lies 0.3 Å off the site. At a charge of 0, with one unpaired electron and 43% of the atoms' spin on one Sn, it has 3 S at 2.45 to 2.51 Å, where As had 3 S at 2.25 to 2.30 Å. At a charge of +1, it has 4 S at 2.37 to 2.60 Å, where As had 3 S at 2.25 to 2.30 Å, and lies 0.4 Å off the site.", "HSE06 often makes so wide a gap too narrow, by a few tenths of an eV or, in the widest, by over 2 eV, so levels may lie further from one edge or both than is given, and one just inside the true gap may be missed."]}, "run_times": {"this_property": ["Our DFT code, r²SCAN single point (20 atoms, 20 k-points): 9 s on 4 vCPUs (AMD EPYC).", "Our DFT code, r²SCAN single point (20 atoms, 84 k-points): 10 s on 16 vCPUs (AMD EPYC).", "Our DFT code, r²SCAN single point with band energies, 4 runs (20 atoms): from 6 s (20 k-points, bands at 37 k-points) to 14 s (20 k-points, bands at 72 k-points) on 16 vCPUs (AMD EPYC), summing to 38 s.", "Our DFT code, HSE06 single point with band energies (20 atoms, 24 k-points, bands at 1 k-point): 3.0 min on 16 vCPUs (AMD EPYC).", "Our DFT code, r²SCAN DFPT Γ-point phonons, permittivity and Born charges with their ground state (20 atoms, 45 k-points, 45-point k-mesh for the density and further k-points of its own for the field's response): 2.1 min on 16 vCPUs (AMD EPYC).", "pydefect, finite-size charge corrections, 16 runs: 2 to 4 s each on 4 vCPUs, summing to 42 s.", "Its runs, timed or not, include those on the perfect crystal, and the semilocal search for the defect's structures."]}}